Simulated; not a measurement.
{"formula": "Rb2LiInH6", "space_group": "Fm-3m", "property": "spin–orbit splittings at the band edges", "method": {"name": "r²SCAN with spin–orbit coupling", "program": "dft", "known_error": "In our tests on 11 semiconductors with no atom heavier than tellurium, r²SCAN's split-off energies were typically 5% under the measured ones (in Carrier and Wei, arXiv:cond-mat/0403409), while its gaps are usually too narrow, and its spin splittings have had only one test against measurement (Sakano et al., arXiv:1205.3005)."}, "notes": ["The bands, and so the gap, were made self-consistent with spin–orbit coupling, with no atom moved.", "The crystal has an inversion, which with time reversal keeps every level twofold, so no band's spins are split.", "The remaining notes are on the crystal's structure and ground state.", "The gap in r²SCAN is typically 20 to 30% too narrow, by our tests."], "values": {"r²SCAN_gap_without_the_coupling_eV": 1.58, "r²SCAN_gap_with_the_coupling_eV": 1.58, "valence_top_at": "X", "conduction_bottom_at": "Γ", "valence_spin_splitting_meV": 0, "valence_spin_splitting_coefficient_α_eV_Å": 0, "conduction_spin_splitting_meV": 0, "conduction_spin_splitting_coefficient_α_eV_Å": 0}, "structure": {"cell": {"a": 8.329}, "sites": [["Rb", "8c", 0.25, 0.25, 0.25], ["Li", "4a", 0, 0, 0], ["In", "4b", 0.5, 0.5, 0.5], ["H", "24e", 0.2628, 0, 0]], "relaxed_in": "r²SCAN", "starting_structure": "a calculated one from the Alexandria database"}, "ground_state": {"method": "r²SCAN", "program": "dft", "energy_above_hull_meV_per_atom": 35, "magnetic_order": "none"}, "notes_on_the_results": {"notes": ["Without the coupling, neither edge is a threefold level that lies clear of the other bands, so no split-off energy is given."]}, "run_times": {"this_property": ["r²SCAN+SOC single point with band energies (10 atoms, 4×4×4 k-mesh, with a search for the band edges over many further k-points): 7 s on 16 vCPUs (Intel Xeon)."]}}